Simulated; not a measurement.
{"formula": "BaZrO3", "space_group": "R-3c", "property": "point defect", "of": {"defect": "N on O's site"}, "method": {"name": "r²SCAN supercell at one k-point, searched from several starting structures in PBEsol, relaxed in VASP, given its energies by single points in our DFT code, corrected for its size, and set against HSE06's band edges", "program": "VASP 6.6.1 for the supercells' structures, with our DFT code for their energies, our DFT code for the band edges and the permittivity, and pydefect 0.10.1 for the correction", "known_error": "Twenty-four acceptors' levels were 0.26 eV from measured ones on average, and mostly too deep; formation energies were 0.5 eV off for Schottky and Frenkel pairs, nearly all in halides, and a like calculation of neutral oxygen vacancies was 0.8 eV off. All those tests but the oxygen vacancies' had VASP's energies for the supercells, and not our DFT code's. The cells weren't relaxed again in our DFT code, which would usually change the energies only slightly. A capture's relaxation and emission peak are more sensitive to that."}, "notes": ["Charges from +3 to −1 were calculated, in a supercell of 60 atoms whose images lie 10.3 Å apart. There, at one mean-value k-point, away from Γ, VASP relaxed 19 defect structures with PBEsol, and then, with r²SCAN, the best at each charge that the defect held. A relaxation stops, often at its first step in the second functional, once it is predicted to gain under 4 meV more in the first or 8 meV in the second, and that gain is counted. One that runs out of steps may have up to 50 meV left. The size correction (after Kumagai and Oba) uses a static permittivity of 53 to 54 by axis.", "No charge more positive than +3 was calculated, though it may reach one, so a level may be missing, and the formation energy too high. Each charge's spin was chosen at a k-point that splits degenerate levels, and in PBEsol unless another came close there, so a higher one may be the true one. Only the nearest neighbours are listed, so longer bonds may be left out. HSE06 often makes so wide a gap too narrow, by a few tenths of an eV or, in the widest, by over 2 eV, so levels may lie further from one edge or both than is given, and one just inside the true gap may be missed. The edges' error also passes into the formation energies of charged states, and of those with a shallow or localised carrier.", "The remaining notes are on the crystal's structure and ground state.", "The gap in r²SCAN is typically 20 to 30% too narrow, by our tests."], "structure": {"cell": {"a": 5.947, "c": 14.564}, "sites": [["Ba", "6a", 0, 0, 0.25], ["Zr", "6b", 0, 0, 0], ["O", "18e", 0.4921, 0, 0.25]], "relaxed_in": "r²SCAN", "starting_structure": "a calculated one from the Open Quantum Materials Database"}, "values": {"host_band_gap_eV": 4.7, "stable_charges": null, "transition_levels": [{"charges": "+3/+2", "above_valence_band_eV": null, "below_conduction_band_eV": null}, {"charges": "+2/0", "above_valence_band_eV": null, "below_conduction_band_eV": null}, {"charges": "0/-1", "above_valence_band_eV": 1.93, "below_conduction_band_eV": 2.78}], "formation_energy_with_fermi_level_at_valence_band_top_eV": {"+3": null, "+2": null, "+1": null, "0": 1.95, "-1": 3.88}, "formation_energy_with_fermi_level_in_mid_gap_eV": 1.53, "growth_for_these_energies": {"favours_the_defect": "most", "chemical_potentials_from_elements_at_0_K_eV": {"N": -1.03, "O": -4.63}, "in_equilibrium_with": ["N₂ gas at 1000 K and 1 bar", "solid BaZrN₂ from the Materials Project"]}, "unpaired_electrons": {"+3": null, "+2": null, "0": 1, "-1": 0}, "capture_of_a_carrier": {"charge_before": 0, "captures": "electron", "zero_phonon_line_eV": 2.78, "relaxation_energy_eV": 1.08, "mean_phonon_energy_meV": 53, "huang_rhys_factor": 20.5, "classical_barrier_to_nonradiative_capture_eV": 0.66, "emission_peak_if_radiative_eV": 1.7, "emission_width_at_300_K_eV": 0.64}}, "ground_state": {"method": "r²SCAN", "program": "our DFT code", "energy_above_hull_meV_per_atom": 0, "magnetic_order": "none"}, "notes_on_the_results": {"notes": ["Aligned by the mean electrostatic potential, HSE06's valence-band top lies 0.72 eV below r²SCAN's, and its conduction-band bottom 0.29 eV above r²SCAN's, whose gap is 3.69 eV with the supercell's settings. Unless it is said below, a deep level stays put while those edges move, so its depth changes by that edge's shift.", "The formation energies and levels are from single points in our DFT code with r²SCAN, at the same k-point, on the structures that VASP relaxed: the perfect cell's and the defect's at charges of +3, +2, +1, 0 and −1. The elements' energies are our DFT code's too, as the chemical potentials are. The structures, the spins, the orbitals that decide which states count and the relaxation that follows a capture are VASP's. So are r²SCAN's own gap and band edges above.", "A charge between +2 and 0 may be stable too.", "At a charge of −1, it has 2 Zr at 2.04 Å and 2 Ba at 2.86 to 3.05 Å, where O had 2 Zr at 2.10 Å and 2 Ba at 2.93 to 3.02 Å. At a charge of 0, with one unpaired electron and 70% of the atoms' spin on one N, it has 2 Zr at 2.16 Å and 4 Ba at 2.91 to 3.06 Å, where O had 2 Zr at 2.10 Å and 4 Ba at 2.93 to 3.02 Å. At a charge of +2, with one unpaired electron and 84% of the atoms' spin on one N and one O, it has 1 O at 1.38 Å, 2 Zr at 2.23 to 2.30 Å and 1 Ba at 3.07 Å, where O had 2 Zr at 2.10 Å and 1 Ba at 2.93 Å, and one O atom has moved 1.6 Å towards the defect's site. At a charge of +3, with two unpaired electrons and 83% of the atoms' spin on one N and one O, it has 1 O at 1.28 Å and 1 Ba at 2.97 Å, where O had 2 Zr at 2.10 Å and 1 Ba at 2.93 Å (of which 2 Zr are now 2.38 Å away), and lies 0.4 Å off the site, and one O atom has moved 1.5 Å towards the defect's site.", "At a charge of 0 the defect can capture an electron from the conduction-band bottom, which frees 2.78 eV. The atoms then move, by 2.3 amu^½ Å in mass-weighted distance, and give 1.08 eV to phonons, so the emission peaks at 1.70 eV. Of that relaxation, 0.40 eV is the correction for the cell's size, mostly for the ions' polarisation beyond it. The motion and its forces are only those within the cell. By the forces that set off that motion, the phonons' mean energy is 53 meV, and so the Huang–Rhys factor is 21. That makes the band 0.56 eV wide at half its height in the cold, and 0.64 eV at 300 K. The two states' parabolas cross 0.66 eV up, which is the classical barrier to capture without light. Any error in HSE06's gap passes into these energies. Stiff modes rule the phonons' mean energy, so the Huang–Rhys factor is a lower bound. In our tests in GaN, this method's emission peaks were 0.15 to 0.9 eV too low.", "N₂ and O₂ are taken as no richer than at 1000 K and 1 bar, and all else is at 0 K. With the Fermi level near enough to the valence-band top, or less than 0.82 eV below the conduction-band bottom, its energy is below zero, so it would form until it had pushed the Fermi level back.", "With two or more holes, this defect may have a lower structure than the search found, since the atoms around it can then bond or move in more ways than were tried. So the values that this is likeliest to change aren't given, and the others are for the structures that were found.", "The remaining notes are on the crystal's structure and ground state.", "The crystal's structure is within 0.1 Å of space group Pm-3m."]}, "run_times": {"this_property": ["Our DFT code, r²SCAN single point, 2 runs (10 atoms): 6 s (4×4×4 k-mesh) and 10 s (7×7×7 k-mesh) on 4 vCPUs (AMD EPYC).", "Our DFT code, HSE06 single point (10 atoms, 50 k-points): 11 s on 16 vCPUs (AMD EPYC).", "Our DFT code, r²SCAN single point with band energies (10 atoms, 5×5×5 k-mesh, bands at 4 k-points): 7 s on 4 vCPUs (AMD EPYC).", "Our DFT code, r²SCAN DFPT Γ-point phonons, permittivity and Born charges with their ground state (10 atoms, 4×4×4 k-mesh, further k-points of its own for the field's response): 14 s on 16 vCPUs (AMD EPYC).", "pydefect, finite-size charge corrections, 23 runs: 2 to 3 s each on 4 vCPUs (AMD EPYC), summing to 52 s.", "Our DFT code, r²SCAN single point, 6 runs (60 atoms, 1 k-point): from 11 s to 77 s (spin-polarised) on 4 vCPUs (Intel Xeon), summing to 5.5 min.", "Its runs, timed or not, include those on the perfect crystal, and any on an element, but not those behind its hull of competing phases."]}}